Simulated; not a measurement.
{"formula": "RbAgYF5", "space_group": "C2/c", "property": "effective masses", "method": {"name": "r²SCAN without spin–orbit coupling or phonons, as the bare bands' conductivity masses, averaged over each edge's carriers at 300 K", "program": "The DFT code and BoltzTraP2 26.3.1", "known_error": "We have no test on bands as narrow as its holes', whose masses depend strongly on the functional, and whose real carriers often hop as small polarons, while in our tests the electrons' masses of 12 semiconductors were 8% off HSE06's."}, "notes": ["A carrier's mass is the harmonic mean over directions.", "The distance to the next band is the least at one k-point, among the states within 0.1 eV of the edge.", "A density-of-states mass gives the effective density of states at 300 K, and can lie under the conductivity mass where a band isn't parabolic.", "Coordinates of k are in the reciprocal axes of the conventional cell.", "The remaining notes are on the crystal's structure and ground state.", "r²SCAN puts Cu's and Ag's filled d levels too high, so such a compound's gap is typically 1 to 2 eV too narrow, and can close."], "structure": {"cell": {"a": 6.988, "b": 10.826, "c": 8.152, "beta": 102.66}, "sites": [["Rb", "4e", 0, 0.3419, 0.25], ["Ag", "4e", 0, 0.6624, 0.25], ["Y", "4a", 0, 0, 0], ["F", "4e", 0, 0.0746, 0.25], ["F", "8f", 0.1009, 0.1796, 0.5946], ["F", "8f", 0.1952, 0.4455, 0.9679]], "relaxed_in": "r²SCAN", "starting_structure": "a calculated one from the Alexandria database"}, "values": {"electron_mass_mₑ": 0.65, "electron_masses_by_direction_mₑ": {"along b": 0.63, "at 2° from [101]": 0.64, "at 7° from [10−1]": 0.68}, "electron_density_of_states_mass_mₑ": 0.64, "effective_density_of_conduction_states_at_300_K_per_cm3": 1.3e+19, "conduction_bottom_at": "Γ", "distance_to_the_next_conduction_band_eV": 1.62, "hole_mass_mₑ": 17, "hole_masses_by_direction_mₑ": {"along b": 13, "at 16° from [101]": 14, "at 7° from [10−1]": 38}, "hole_density_of_states_mass_mₑ": 14, "effective_density_of_valence_states_at_300_K_per_cm3": 1.3e+21, "valence_top_at": "zone-boundary point k = (0, 1, 0)", "distance_to_the_next_valence_band_eV": 0.0}, "ground_state": {"method": "r²SCAN", "program": "dft", "energy_above_hull_meV_per_atom": 93, "magnetic_order": "none"}, "notes_on_the_results": {"notes": ["The valence band comes within 0.02 eV of its top at Γ too."]}, "run_times": {"this_property": ["r²SCAN single point with band energies, 5 runs (16 atoms, 30 k-points): from 9 s (bands at 149 k-points) to 44 s (bands at 320 k-points) on 16 vCPUs, summing to 1.9 min.", "BoltzTraP2, band interpolation and Boltzmann transport (16 atoms, 6 bands, 381 irreducible k-points): 6 s on 4 vCPUs (AMD EPYC).", "Together these used 31 vCPU-minutes."]}}